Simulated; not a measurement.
{"material": "amorphous SiO₂/largely crystalline HfO₂ with an oxide layer of 75% Dy and 25% Sn", "family": "dipole layers between amorphous silica and largely crystalline hafnia", "design": {"dopant": "Dy", "codopant": "Sn", "share": 25}, "added_cations_1e14_per_cm2": {"Dy": 5.44, "Sn": 1.81}, "method": "Learned potentials made this structure. NEP89 quenched the two films, and PET-MAD relaxed them, and then, with every mass set to 25 u, melted the middle of the stack at 5000 K, held it at 3200 K for 4.5 ps, cooled it to 1400 K in 9 ps and then to 100 K, and relaxed it. r²SCAN in our DFT code at 500 eV (PAW, Γ point, dipole correction) then relaxed it for up to 12 steps, towards 0.12 eV/Å. Atoms tagged 0 stayed where the potentials put them, and those tagged 2 moved as one body. The undoped stacks' and crystalline oxides' values were calculated beforehand in our DFT code, with the same PAW files. A threshold shift is the vacuum step of a blank, which is the same stack with a layer of HfO₂, less this stack's. The learned potential is poor for open 4f shells, so it melted Y in place of Dy, and only the DFT relaxation tells the two apart. There Dy is trivalent, with its 4f electrons held in the core, so their levels are left out of the gap.", "check_against_measurements": "This method missed its check: for six elements, differences between mean shifts were 0.32 V off, where 0.25 was allowed and predicting no change gives 0.44. That supports a large change's direction, and not its size. The other quantities are unchecked. Measured with Dy alone, in other stacks: about −0.25 V from a 1 nm cap, of which an unknown share reached the interface (Van Elshocht et al., Journal of Vacuum Science and Technology B 27, 209, 2009). No measured shift was compared for Sn.", "limits": "There is no silicon channel, gate metal or fixed charge, and the layer was put at the interface by hand. The potentials have no explicit long-range electrostatics. PET-MAD's energies favour large dipoles more than r²SCAN's do, so it probably exaggerates differences between layers. The slab's free faces can set its gap. The melt's height is fixed by an assumed volume for each oxide, which the added thickness mostly repeats.", "note": "This is one small glass. Its step scatters from glass to glass by 0.6 to 1.2 V, depending on the layer, so only the mean of many is a prediction. A state's shares are as our DFT code divides it among the atoms, and another division would give other shares.", "caution": "Some of these results are doubtful; see the notes after them.", "zero_of_the_shifts": "The blank only adds HfO₂ to HfO₂, which should shift nothing, yet its vacuum step lies 0.26 ± 0.05 V from that of the stack with no layer, for an unknown cause. So the zero of these shifts is unsure by about that much, and those from the blank were mostly more negative than the measured ones. This layer's mean shift is negative from the blank and positive from the stack with no layer, so the calculation doesn't show which way it moves a threshold.", "threshold_shift_of_all_cells_V": {"mean": -0.245, "standard_error": 0.073, "cells": 123, "mean_from_the_stack_with_no_layer": 0.01}, "r2SCAN": {"vacuum_step_hafnia_less_silica_eV": -1.057, "slab_gap_eV": 3.6, "highest_filled_state_shares": {"O": 0.95, "Si": 0.0, "Hf": 0.02, "Dy": 0.02, "Sn": 0.01}, "lowest_empty_state_shares": {"O": 0.59, "Si": 0.01, "Hf": 0.06, "Dy": 0.05, "Sn": 0.29}, "threshold_shift_V": -0.639, "largest_force_left_eV_per_angstrom": 0.209, "dopants": {"Dy": {"effective_coordination_number": 5.58, "oxygen_bond_angstrom": 2.274, "share_of_its_oxygens_on_Si": 0.27, "share_of_its_oxygens_on_Hf": 0.54}, "Sn": {"effective_coordination_number": 4.33, "oxygen_bond_angstrom": 2.005, "share_of_its_oxygens_on_Si": 0.0, "share_of_its_oxygens_on_Hf": 0.56}}, "Si_O_Si_bridges": 46, "oxygens_on_one_Si": 4, "O_O_bonds": 0}, "structure_from_the_learned_potentials": {"cell_angstrom": [10.5, 10.5, 29.0], "elements": "O O O O O Si Si O O O O O O O Si O O Si O O O Si Si Si Si O O Si O O O Si O Si O O O O O O O Si O O O Si O Si O O Si Si O O Si O Si O O Si Si O O O Si O Si O O Si O Si O O O O Hf Hf O Hf Hf O O O O O O O O Hf O O Hf Hf O Hf O Hf Hf O O O Hf O Hf Hf O Hf O Hf O O O O Hf O Hf Hf O Hf O Hf O Hf O O O O O O O O O O O O O O O Hf Hf Hf O O Dy O Dy O Dy Sn Dy O O Dy O O Sn O O O O O O O Dy", "tags": "000100001100000111100001011101001111100100100110101111101101001110011110211212212211111222212122211111211222112122121222111211122212112221212112111111111111111111111", "positions_angstrom": [[8.595, 2.858, 5.149], [7.49, 2.323, 7.459], [4.572, 2.184, 7.744], [5.49, 7.542, 12.279], [8.938, 7.068, 8.4], [7.246, 3.088, 6.05], [4.482, 1.883, 6.154], [7.182, 4.684, 6.333], [8.904, 3.333, 12.043], [4.577, 0.081, 9.485], [0.291, 10.341, 7.814], [3.583, 8.041, 5.697], [9.866, 8.601, 6.107], [5.073, 6.066, 6.261], [10.054, 2.414, 5.751], [0.47, 6.337, 12.43], [1.931, 4.087, 11.724], [4.499, 1.658, 9.254], [3.125, 2.192, 9.98], [5.875, 2.416, 5.47], [7.478, 7.368, 6.299], [3.532, 6.531, 6.301], [8.811, 2.454, 8.381], [3.94, 7.771, 11.776], [6.568, 6.095, 6.836], [8.672, 3.67, 9.427], [2.135, 9.986, 10.402], [5.846, 2.974, 11.482], [2.935, 6.519, 7.822], [3.532, 4.699, 9.704], [10.207, 0.818, 5.413], [3.209, 9.513, 6.285], [6.67, 4.314, 11.234], [9.512, 9.606, 11.799], [0.487, 9.342, 12.501], [2.0, 1.006, 12.7], [9.009, 1.148, 9.282], [2.65, 5.409, 5.487], [6.499, 6.269, 8.457], [5.77, 2.246, 10.054], [4.184, 0.282, 5.909], [2.167, 3.931, 6.028], [1.285, 5.817, 9.869], [8.343, 9.506, 7.926], [10.048, 2.59, 7.361], [7.699, 6.85, 9.485], [6.676, 2.078, 12.552], [9.527, 10.202, 8.823], [8.423, 5.895, 10.611], [0.786, 3.398, 5.325], [3.203, 3.571, 10.815], [1.977, 10.055, 12.056], [9.76, 9.393, 10.205], [3.964, 8.151, 10.186], [1.598, 5.76, 11.514], [2.064, 4.099, 7.663], [3.389, 9.481, 9.473], [3.13, 8.975, 12.569], [1.741, 9.798, 5.689], [8.252, 4.303, 10.854], [8.673, 8.107, 7.131], [3.147, 9.31, 7.887], [3.058, 6.418, 11.912], [6.311, 9.897, 12.674], [6.774, 8.575, 11.902], [3.262, 2.797, 5.624], [2.335, 5.307, 8.734], [7.063, 8.121, 10.318], [4.089, 1.728, 14.696], [8.354, 1.93, 12.734], [2.888, 5.387, 17.689], [0.245, 10.005, 6.223], [3.976, 2.67, 23.784], [5.087, 8.101, 18.232], [7.7, 0.918, 18.074], [1.535, 2.669, 23.845], [8.972, 0.899, 19.719], [2.684, 4.419, 23.419], [9.184, 7.918, 21.83], [1.174, 9.558, 18.753], [0.096, 6.168, 22.32], [9.225, 9.674, 23.781], [10.37, 6.09, 20.174], [7.894, 6.124, 19.828], [0.622, 4.115, 14.534], [5.1, 9.753, 20.151], [5.021, 4.09, 18.007], [9.224, 2.673, 23.783], [6.783, 2.671, 23.838], [2.683, 0.919, 23.418], [6.464, 0.921, 22.02], [5.07, 6.141, 20.096], [7.93, 4.42, 23.412], [3.762, 4.472, 19.662], [1.534, 9.667, 23.843], [0.097, 2.67, 22.314], [9.187, 0.927, 21.827], [1.043, 2.309, 18.022], [3.718, 0.958, 19.707], [10.388, 7.904, 18.306], [2.537, 6.148, 20.09], [9.028, 0.646, 12.013], [2.683, 7.918, 23.42], [9.199, 6.151, 15.497], [1.223, 6.317, 18.601], [5.346, 6.171, 22.31], [6.46, 4.421, 22.021], [7.931, 7.92, 23.412], [10.304, 9.677, 20.247], [6.498, 2.623, 18.377], [3.936, 0.921, 21.833], [2.113, 7.131, 15.334], [6.784, 6.171, 23.836], [3.977, 9.673, 23.79], [8.895, 7.866, 19.681], [3.935, 7.925, 21.834], [3.79, 7.962, 19.747], [7.933, 0.921, 23.41], [1.212, 0.92, 22.029], [0.099, 9.668, 22.314], [7.784, 9.618, 19.826], [9.028, 4.39, 19.615], [5.07, 2.693, 20.158], [5.346, 2.67, 22.312], [7.764, 4.284, 17.974], [0.091, 4.642, 17.97], [5.061, 0.948, 18.195], [1.21, 4.421, 22.033], [1.536, 6.168, 23.851], [3.979, 6.171, 23.787], [6.177, 2.375, 16.278], [6.784, 9.672, 23.838], [7.665, 7.955, 17.878], [2.383, 8.006, 18.229], [9.181, 4.427, 21.828], [3.932, 4.425, 21.83], [9.225, 6.17, 23.792], [7.849, 2.659, 19.954], [1.212, 7.915, 22.032], [6.329, 9.704, 18.347], [5.345, 9.672, 22.315], [4.226, 2.946, 16.268], [10.369, 2.587, 19.917], [6.462, 7.922, 22.022], [7.641, 7.856, 15.713], [5.615, 6.569, 16.064], [2.233, 2.854, 13.915], [8.426, 8.515, 12.412], [6.322, 6.108, 18.248], [3.666, 6.174, 15.98], [6.013, 0.797, 14.477], [2.564, 2.873, 19.392], [6.779, 9.89, 16.088], [0.29, 7.433, 14.302], [2.21, 2.655, 16.441], [4.339, 3.332, 11.981], [9.893, 4.365, 16.006], [2.588, 9.662, 20.179], [2.28, 0.673, 18.215], [9.868, 2.511, 16.657], [8.345, 1.618, 14.312], [3.814, 4.424, 15.014], [9.458, 9.016, 15.314], [10.288, 0.516, 18.07], [8.917, 0.512, 16.175]]}, "structure_after_r2SCAN": {"cell_angstrom": [10.5, 10.5, 29.0], "elements": "O O O O O Si Si O O O O O O O Si O O Si O O O Si Si Si Si O O Si O O O Si O Si O O O O O O O Si O O O Si O Si O O Si Si O O Si O Si O O Si Si O O O Si O Si O O Si O Si O O O O Hf Hf O Hf Hf O O O O O O O O Hf O O Hf Hf O Hf O Hf Hf O O O Hf O Hf Hf O Hf O Hf O O O O Hf O Hf Hf O Hf O Hf O Hf O O O O O O O O O O O O O O O Hf Hf Hf O O Dy O Dy O Dy Sn Dy O O Dy O O Sn O O O O O O O Dy", "tags": "000100001100000111100001011101001111100100100110101111101101001110011110211212212211111222212122211111211222112122121222111211122212112221212112111111111111111111111", "positions_angstrom": [[8.595, 2.858, 5.149], [7.49, 2.323, 7.459], [4.572, 2.184, 7.744], [5.516, 7.53, 12.247], [8.938, 7.068, 8.4], [7.246, 3.088, 6.05], [4.482, 1.883, 6.154], [7.182, 4.684, 6.333], [9.067, 3.338, 11.927], [4.66, 0.046, 9.438], [0.291, 10.341, 7.814], [3.583, 8.041, 5.697], [9.866, 8.601, 6.107], [5.073, 6.066, 6.261], [10.054, 2.414, 5.751], [0.446, 6.226, 12.327], [2.01, 4.043, 11.659], [4.575, 1.624, 9.242], [3.203, 2.165, 9.959], [5.875, 2.416, 5.47], [7.478, 7.368, 6.299], [3.532, 6.531, 6.301], [8.811, 2.454, 8.381], [3.958, 7.752, 11.748], [6.568, 6.095, 6.836], [8.69, 3.714, 9.366], [2.21, 10.019, 10.379], [5.951, 2.93, 11.469], [2.935, 6.519, 7.822], [3.569, 4.713, 9.668], [10.207, 0.818, 5.413], [3.209, 9.513, 6.285], [6.751, 4.287, 11.226], [9.565, 9.528, 11.74], [0.546, 9.322, 12.369], [2.071, 0.961, 12.73], [9.012, 1.15, 9.282], [2.65, 5.409, 5.487], [6.499, 6.269, 8.457], [5.853, 2.212, 10.034], [4.184, 0.282, 5.909], [2.167, 3.931, 6.028], [1.27, 5.786, 9.84], [8.343, 9.506, 7.926], [10.048, 2.59, 7.361], [7.709, 6.832, 9.461], [6.875, 2.064, 12.49], [9.527, 10.202, 8.823], [8.447, 5.915, 10.603], [0.786, 3.398, 5.325], [3.287, 3.558, 10.756], [2.017, 10.034, 12.029], [9.75, 9.304, 10.142], [3.99, 8.13, 10.16], [1.627, 5.694, 11.458], [2.064, 4.099, 7.663], [3.441, 9.478, 9.458], [3.166, 8.951, 12.538], [1.741, 9.798, 5.689], [8.321, 4.32, 10.813], [8.673, 8.107, 7.131], [3.147, 9.31, 7.887], [3.056, 6.404, 11.885], [6.291, 9.96, 12.369], [6.767, 8.574, 11.79], [3.262, 2.797, 5.624], [2.335, 5.307, 8.734], [7.073, 8.113, 10.244], [4.546, 1.732, 14.384], [8.553, 1.917, 12.596], [3.738, 4.976, 17.153], [0.245, 10.005, 6.223], [4.807, 2.274, 23.263], [5.846, 7.71, 17.688], [8.446, 0.559, 17.577], [2.365, 2.273, 23.323], [9.746, 0.505, 19.211], [3.515, 4.022, 22.898], [10.015, 7.522, 21.309], [1.972, 9.172, 18.183], [0.926, 5.772, 21.799], [10.056, 9.277, 23.259], [11.19, 5.736, 19.679], [8.727, 5.727, 19.229], [1.149, 4.41, 14.531], [5.907, 9.314, 19.656], [5.907, 3.857, 17.628], [10.055, 2.277, 23.262], [7.614, 2.274, 23.316], [3.514, 0.522, 22.897], [7.295, 0.525, 21.498], [5.909, 5.796, 19.582], [8.761, 4.024, 22.89], [4.592, 4.126, 19.204], [2.365, 9.271, 23.322], [0.928, 2.274, 21.793], [10.017, 0.53, 21.305], [1.746, 1.951, 17.55], [4.468, 0.591, 19.187], [11.198, 7.465, 17.736], [3.345, 5.746, 19.593], [9.102, 0.586, 11.867], [3.514, 7.521, 22.899], [9.471, 5.826, 15.343], [2.035, 5.89, 18.106], [6.176, 5.775, 21.789], [7.29, 4.025, 21.499], [8.761, 7.523, 22.891], [11.135, 9.258, 19.702], [7.186, 2.21, 17.905], [4.767, 0.525, 21.311], [2.822, 7.073, 15.059], [7.614, 5.775, 23.314], [4.808, 9.277, 23.268], [9.713, 7.498, 19.127], [4.766, 7.528, 21.312], [4.604, 7.581, 19.244], [8.764, 0.525, 22.888], [2.043, 0.523, 21.507], [0.93, 9.272, 21.792], [8.606, 9.257, 19.355], [9.848, 4.009, 19.159], [5.87, 2.292, 19.652], [6.177, 2.274, 21.79], [8.672, 3.847, 17.333], [0.851, 4.2, 17.601], [5.847, 0.527, 17.759], [2.041, 4.025, 21.512], [2.367, 5.772, 23.33], [4.81, 5.775, 23.266], [6.663, 2.178, 15.905], [7.615, 9.275, 23.317], [8.426, 7.673, 17.382], [3.187, 7.584, 17.754], [10.012, 4.03, 21.306], [4.763, 4.028, 21.309], [10.056, 5.774, 23.27], [8.647, 2.312, 19.416], [2.043, 7.518, 21.51], [7.12, 9.303, 17.876], [6.176, 9.275, 21.793], [4.799, 3.038, 15.896], [11.184, 2.18, 19.449], [7.292, 7.525, 21.5], [8.172, 7.622, 15.078], [6.347, 6.278, 15.53], [2.596, 2.814, 13.809], [8.396, 8.511, 12.403], [7.159, 5.784, 17.674], [4.39, 6.12, 15.541], [6.352, 0.627, 14.295], [3.403, 2.516, 18.838], [7.378, 9.603, 15.665], [0.812, 6.836, 14.354], [2.839, 2.56, 16.038], [4.427, 3.302, 11.918], [10.187, 4.025, 15.828], [3.384, 9.299, 19.61], [3.03, 0.327, 17.663], [10.687, 2.108, 16.081], [8.707, 1.573, 14.148], [4.383, 4.392, 14.526], [10.079, 8.642, 14.97], [11.02, 0.123, 17.563], [9.588, 0.172, 15.687]]}, "notes_on_the_results": {"known_limit": "Where our DFT code holds a lanthanide's 4f shell in the core, it uses pslibrary's PAW files with an added f projector. That projector was set by agreement with VASP, so a repeat in VASP isn't wholly independent. "}, "run_times": ["melt and quench of 2 cells with the learned potential PET-MAD, 64 runs (165 atoms): 2,145 to 5,283 s each on 4 vCPUs (AMD EPYC, Intel Xeon).", "r²SCAN relaxation in our DFT code, 126 runs (165 atoms): 118 to 1,327 s each on 16 vCPUs (AMD EPYC, Intel Xeon).", "HSE06 single point in our DFT code, 4 runs (165 atoms): 868 to 1,175 s each on 16 vCPUs (AMD EPYC, Intel Xeon)."]}